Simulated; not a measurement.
{"formula": "SrCrO4", "space_group": "P2_1/c", "property": "barrier to an ion's migration", "of": {"ion": "Sr", "charge": 2, "mechanism": "vacancy", "path": "the easiest"}, "method": {"name": "r²SCAN in a supercell, on paths from nudged elastic bands in the learned potential PET-MAD", "program": "The DFT code, with UPET 0.3.1 and ASE 3.30 for the paths", "known_error": "For doubly charged ions in crystals without moments we have compared only four barriers with measurements, which plain r²SCAN missed by 0.1 to 0.3 eV, three of them too low."}, "notes": ["The barrier is the least energy, above the lowest form of one isolated vacancy, at which the hops that were found join into an endless path. The energy to make the vacancy, its binding to other defects, and zero-point motion are left out.", "The supercell has 48 atoms and repeats every 8.6 Å, with the crystal's lattice held. The vacancy is made by removing Sr²⁺, against a uniform background charge, so no polaron goes with it.", "The potential's own figures come from structures that the learned potential PET-MAD relaxed and DFT didn't. The potential was trained on r²SCAN, and has no notion of charge.", "Within one search, any second potential only recalculates the energies, with no atom moved, and its figures aren't given here.", "The search follows a limited number of forms and hops, and can miss a lower path.", "Fixed settings of the search for hops, unless a run says otherwise: BFGS relaxes the defect's forms to 0.015 eV/Å or for 150 steps, whichever comes first. Each hop is first relaxed halfway along, in up to 5 of the roomiest ways past the atoms in between. Only hops that may bear on a barrier, and a few more, get a band, by one of those ways. Another way gets one only if its middle lies below that band's top, so a lower way can be missed. A band starts with 5 to 9 images between its ends, and has springs of 1 eV/Å² and the improved tangent. FIRE moves it to 0.3 eV/Å or for 25 steps, and then, with its top image climbing and looser limits for the others, to 0.04 eV/Å or for 80 steps. A band that passes a resting place is split there. A top image that hasn't settled is then moved on its own, by BFGS. A hop is given up if its ends relax to other places, if over 0.12 eV/Å is left on its top image, or if an atom jumps over 2.2 Å between images. In a larger cell BFGS relaxes each form and saddle to 0.01 eV/Å or for 110 steps, with a saddle kept from moving along its unstable mode, or along its band if none is found. It counts as lost there if its fastest atom's distance to one of its 4 nearest neighbours changes by over 0.3 Å. Any band still running 120 minutes into the search is stopped, and so is any relaxation at 180 minutes.", "Fixed settings of the denser bands in PET-MAD: up to 12 hops that still have no saddle, and may decide the easiest path or the barrier that was asked for, get such bands from two starts, and keep the lower. Those have 7 to 35 images between their ends, whatever number the run has set, and springs of 5 eV/Å². FIRE moves them whole for up to 250 steps, and only then do their top images climb, by BFGS. They are given up 220 minutes into the search, and in this potential the search's other two limits on time are 180 minutes longer than usual.", "Fixed settings of DFT's correction of a hop: it takes up to 10 quasi-Newton steps, which start from the potential's force constants and move no atom over 0.2 Å. They end once the next is predicted to change the energy by under 0.02 eV, or 0.06 after the last that is allowed, and that change is added. A saddle whose first forces reach 0.15 eV/Å (rms) is also tested by a step off it, if any step is left.", "The remaining notes are on the crystal's structure and ground state.", "In a chromate or an alkali metal's vanadate, the gap in r²SCAN can be too wide, as four were by 15 to 23% in our tests."], "caution": "Some of these results are doubtful; see the notes after them.", "structure": {"cell": {"a": 6.734, "b": 7.392, "c": 8.595, "beta": 126.57}, "sites": [["Sr", "4e", 0.1709, 0.1578, 0.2731], ["Cr", "4e", 0.3119, 0.6652, 0.1971], ["O", "4e", 0.1199, 0.6618, 0.6197], ["O", "4e", 0.2003, 0.5046, 0.2568], ["O", "4e", 0.33, 0.6019, 0.0238], ["O", "4e", 0.4071, 0.2202, 0.1217]], "relaxed_in": "r²SCAN", "starting_structure": "a measured one from the Crystallography Open Database"}, "values": {"barrier_eV": 1.89, "path_crosses_the_crystal": "in the bc plane", "hops_calculated_in_DFT": [{"between": "two Sr sites", "length_Å": 4.46, "saddle_above_the_lowest_form_eV": 1.87}, {"between": "two Sr sites", "length_Å": 4.25, "saddle_above_the_lowest_form_eV": 1.89}, {"between": "two Sr sites", "length_Å": 4.44, "saddle_above_the_lowest_form_eV": 1.99}], "neighbours_of_the_moving_ion": {"at_the_limiting_saddle": "5 O at 2.29 to 2.64 Å, 1 more O at 2.74 Å and 1 Cr at 3.09 Å", "nearest_other_atom_there": "Cr at 3.67 Å", "nearest_O_there_had_they_not_moved": "1.47 to 2.95 Å", "nearest_O_when_it_is_on_its_lattice_site": "9 at 2.58 to 2.93 Å"}, "by_the_learned_potential_alone": {"barrier_without_size_correction_eV": null, "energies_along_the_limiting_hop_without_size_correction_eV": [0.0, 0.28, 1.05, 1.69, 1.79, 1.57, 0.92, 0.33, 0.01], "limiting_hop_bows_by_Å": 0.4}}, "ground_state": {"method": "r²SCAN", "program": "dft", "energy_above_hull_meV_per_atom": 0, "magnetic_order": "none"}, "notes_on_the_results": {"notes": ["The barrier isn't corrected for the strain between the defect and its periodic copies, which is often worth 0.1 eV. The potential's correction, from a cell of 288 atoms (17.1 Å), wasn't applied, since not every form and saddle could be followed into that cell. With the larger cell's energies, the potential's own barrier would go from 1.79 to 1.43 eV. No elastic band was run there, and its forms and saddles were only relaxed again, so one of them may have turned into another. By a sum over point charges, the charge's interaction with its copies makes the barrier too high by about 1.5 eV divided by the static permittivity, which wasn't calculated.", "On the potential's vacancy and saddle, r²SCAN found forces of 0.16 eV/Å (rms). Relaxing them in r²SCAN moved atoms by up to 0.15 Å. That took 1 step for the vacancy and 1 step for the saddle.", "Of 7 candidate hops, the potential has a finished band for 5. With no correction for the cell's size, it has the limiting hop's top at 1.79 eV. The lowest hops that this calculation left to the potential are one of 4.51 Å in the bc plane, with its top at 2.32 eV; one of 5.58 Å, at 2.74 eV. Those with no finished band include one of 5.96 Å, whose roughly relaxed middle lies at 3.39 eV.", "Joining hops into one network in all three directions takes 1.99 eV, by a calculation that rests partly on structures which only the potential relaxed.", "The potential's own barrier has no value, since the top of a hop that may decide the barrier changes from 1.79 to 1.43 eV between supercells of 48 and 288 atoms. Taken as they stand, its energies give 1.79 eV in this supercell."]}, "run_times": {"this_property": ["The learned potential PET-MAD, relaxations and nudged elastic bands for a vacancy's hops, then single points of the smaller cell in PET-OMat (47 atoms, at least 5 paths, minima and saddles relaxed again with 287 atoms): 8.2 min on 16 vCPUs (AMD EPYC).", "The learned potential PET-MAD, finite-difference Hessian to precondition DFT's steps, 4 runs (47 atoms): 51 to 69 s each on 4 vCPUs (AMD EPYC), summing to 4.0 min.", "r²SCAN single point, 12 runs (47 atoms, 1 k-point, charged cell): 13 to 17 s each on 4 vCPUs (AMD EPYC), summing to 3.0 min.", "Together these used 2.6 vCPU-hours."]}}